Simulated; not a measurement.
{"material": "amorphous In₆₄Sn₂₄Ga₁₂ oxide", "nominal_atomic_percent": {"Ga": 4.58, "In": 24.43, "O": 61.83, "Sn": 9.16}, "how_its_cells_were_made": "The learned potential PET-MAD-S 1.6 cooled 6 melts of about 101 atoms (starting temperature 3200 to 3900 K) at 71 to 230 K/ps, with its pressure corrected to DFT's, to 45% of their starting temperature, and then to 300 K in a few ps. VASP, in r²SCAN+rVV10 without spin, then relaxed each glass's atoms and volume at 0 K. Springs kept the hot anions from pairing. So fast a quench leaves more disorder than a real glass has, and the composition may really crystallise or unmix.", "cell": "Number 6 of 6. One cell's values scatter about the glass's.", "atoms_in_the_cell": {"Ga": 5, "In": 25, "O": 63, "Sn": 9}, "structure": {"method": "A learned potential's quench, last relaxed in r²SCAN+rVV10 by our DFT code.", "cubic_cell_side_angstrom": 10.965, "positions_angstrom": {"Ga": [[6.32, 7.8, 1.47], [2.64, 10.18, 9.65], [6.69, 0.25, 4.37], [4.94, 7.95, 6.44], [1.16, 0.4, 7.59]], "In": [[5.11, 4.68, 0.22], [9.98, 3.08, 1.2], [1.78, 6.83, 9.46], [6.26, 5.55, 3.72], [7.77, 2.38, 9.68], [1.52, 5.39, 1.79], [4.81, 0.1, 1.19], [0.75, 8.94, 4.99], [3.75, 4.69, 7.94], [7.95, 9.33, 10.6], [9.61, 10.85, 2.91], [4.64, 9.04, 3.78], [1.39, 3.25, 5.38], [8.61, 6.07, 10.0], [9.6, 7.7, 2.15], [1.61, 0.56, 3.32], [4.71, 1.75, 8.96], [6.82, 10.34, 7.65], [10.12, 9.09, 8.15], [10.66, 3.4, 8.8], [3.93, 3.01, 3.07], [9.66, 1.28, 6.2], [6.34, 2.88, 5.95], [0.08, 5.98, 6.87], [3.79, 0.38, 5.88]], "O": [[2.78, 1.93, 4.61], [0.64, 2.09, 7.06], [6.42, 9.62, 1.08], [5.73, 4.45, 7.14], [0.77, 10.29, 9.06], [7.49, 0.97, 5.95], [5.57, 7.36, 3.02], [6.74, 6.23, 9.0], [9.03, 2.33, 7.96], [1.86, 4.38, 3.62], [10.67, 1.09, 4.35], [2.93, 0.06, 7.87], [0.61, 1.79, 10.06], [2.4, 10.2, 4.86], [6.28, 8.98, 9.23], [10.53, 5.92, 2.64], [0.93, 5.04, 8.6], [0.82, 3.86, 0.64], [9.32, 7.96, 9.65], [10.54, 4.24, 5.58], [9.18, 10.76, 9.63], [5.92, 3.37, 9.81], [5.16, 9.76, 6.52], [9.23, 4.07, 10.39], [3.24, 8.46, 9.9], [6.55, 0.79, 9.07], [4.79, 1.87, 6.87], [1.6, 10.11, 0.36], [3.75, 9.46, 1.95], [7.61, 4.58, 5.28], [8.24, 1.96, 0.7], [2.71, 1.54, 1.86], [0.74, 7.72, 7.87], [8.0, 7.28, 0.82], [6.56, 7.12, 6.01], [1.07, 7.12, 0.47], [10.8, 1.1, 1.62], [2.49, 4.85, 6.3], [4.21, 6.95, 7.71], [9.66, 8.97, 4.04], [1.03, 6.91, 5.14], [9.13, 5.28, 8.03], [3.69, 0.6, 10.42], [4.9, 0.15, 3.97], [3.76, 7.7, 5.09], [9.59, 9.6, 1.16], [0.87, 9.5, 2.87], [10.89, 10.37, 6.54], [5.37, 2.01, 1.49], [5.29, 6.8, 0.37], [8.4, 9.25, 6.88], [2.59, 6.96, 2.69], [3.38, 4.05, 1.19], [4.4, 4.85, 4.18], [7.8, 0.84, 3.07], [8.12, 6.69, 3.57], [6.47, 4.52, 1.86], [6.85, 9.38, 4.29], [5.95, 2.64, 3.97], [9.29, 6.67, 5.84], [8.92, 3.58, 2.95], [3.63, 5.71, 9.77], [3.07, 3.03, 9.25]], "Sn": [[2.77, 6.01, 4.56], [7.38, 5.63, 7.14], [2.05, 8.55, 1.53], [2.31, 2.55, 0.11], [7.13, 2.62, 2.28], [9.39, 5.15, 4.21], [5.02, 7.42, 9.48], [8.15, 8.17, 5.15], [10.79, 0.0, 10.84]]}}, "density": {"method": "The volume that VASP's r²SCAN+rVV10 gave after the learned potential's quench.", "known_error": "It was 4% from the measured density (root mean square) in 45 oxide glasses and dense films.", "g_per_cm3": 6.67}, "thermal_conductivity": {"method": "Calculated by the harmonic theory of Allen and Feldman, in r²SCAN+rVV10 without spin, by our plane-wave PAW DFT code. That relaxed the cell's atoms again at its volume, to 0.003 eV/Å, and found its force constants by perturbation theory, at 500 eV and Γ. They were interpolated to 4×4×4 wavevectors, with the long-ranged forces of the Born charges. A mode's diffusivity sums its couplings to the others by the heat flux, and we gave that sum's delta function a Gaussian's standard deviation of 0.98 meV, which is four spacings of the lower half of the modes. The modes have Bose–Einstein statistics, and the structure is frozen at every temperature. Anharmonicity, the long free paths of sound waves, any electrons' heat and a film's interfaces are left out.", "known_error": "It usually reads low, and it failed its check on films. For about 55 bulk oxide glasses at room temperature, it gave a median 0.8 of the measured value, and 0.65 to 1.1 for eight in ten. About a quarter of those were measured as diffusivities, which we multiplied by our own heat capacities. For 19 oxide and nitride films the median was 0.8 too, but that range was 0.5 to 1.6, and it predicted the changes between one laboratory's films no better than assuming none. In–Zn and In–Ga–Zn oxides read 0.45 to 0.75, and no oxide of Hf or Zr could be checked. Other temperatures are nearly unchecked, and the cold values can be much lower still, as Si₃N₄'s was at 100 K.", "cautions": ["Some of these results are doubtful; see the notes after them."], "at_300_k_w_per_m_k": 0.813, "along_x_y_and_z_at_300_k_w_per_m_k": [0.796, 0.839, 0.805], "by_temperature_w_per_m_k": {"100 K": 0.465, "150 K": 0.604, "200 K": 0.701, "250 K": 0.767, "300 K": 0.813, "400 K": 0.869, "500 K": 0.9, "600 K": 0.918}, "notes_on_the_results": {"cautions": ["In this cell, some interpolated modes away from Γ are imaginary, and are left out."]}}, "dielectric_response": {"method": "Perturbation theory in r²SCAN+rVV10 by our DFT code, on a shifted 2×2×2 mesh, with the ions' part from the harmonic modes at Γ. One soft mode can dominate that part in a cell.", "known_error": "These weren't themselves checked against measurements. In 356 oxide cells both constants were a median 2% above those of a method in VASP, whose static constant erred by about 25% against measured oxides. That one was 1.6 to 1.8 times too high for five of nine films with much La or Zr, and only 0.4 to 0.6 of the four highest measured constants, those of Nb₂O₅, SrTa₂O₆, LaLuO₃ and a bismuth borate.", "electronic_dielectric_constant": 4.43, "static_dielectric_constant": 18.9, "mean_born_charges_e": {"Ga": 2.9, "In": 3.31, "O": -2.12, "Sn": 4.05}}, "notes_on_the_results": {"remarks": ["1 of the 6 melts showed Bragg peaks at first, and ended amorphous only when cooled again, faster."]}, "run_times": ["r²SCAN+rVV10 relaxation, perturbation theory with a field and Allen–Feldman sums in our DFT code (102 atoms): 648 s on 16 vCPUs (AMD EPYC)."]}